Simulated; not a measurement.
{"material": "BaMg2Pb2", "space_group": "P4/nmm (129)", "method": "Plane-wave PAW DFT in our DFT code, on a perfect, fully ordered crystal, which may really be disordered, or stable only at another pressure or temperature. The main method, r²SCAN, relaxed it at 0 K within its space group, and searched its primitive cell for a lower electronic or magnetic state. Its Fermi surface is in r²SCAN, PBEsol, LAK (the meta-GGA of Lebeda, Aschebrock and Kümmel), HSE06 and r²SCAN with spin–orbit coupling, all from that structure and any moments, with no further search. Spin–orbit coupling is left out unless it's named. The interpolated bands were cut into sheets at a row of energies, for a thermal mean at 295 K, and Chambers's formula was summed over the electrons' semiclassical orbits on them, without magnetic breakdown. Except in any section on phonons, the scattering isn't calculated. Every state is assumed to have either the same mean free path λ or the same relaxation time, whose size then cancels from the weak-field Hall coefficient. In r²SCAN, PBEsol, LAK, HSE06 and r²SCAN with spin–orbit coupling the sheets are the program's coarser ones, since the run with the usual ones failed. The Hall tensors for assumed scattering in r²SCAN, PBEsol, LAK, HSE06 and r²SCAN with spin–orbit coupling, at 295 and 0 K, and any bands' parts of them, come instead from further runs, in which our own code summed the weak-field limit of Chambers's formula over the sheets' triangles, with no orbits. Those sheets were cut at the usual accuracy. In r²SCAN with spin–orbit coupling that sum took a denser row of energies, since its terms change sharply with energy.", "definitions": "The Hall tensor R is that of E = (R B) × J, and is negative for electrons. Its mean is a third of its trace. The Hall density is 1/|eR|, from that mean, and counts the carriers only for a single round pocket. ρλ is the resistivity times an equal path, and its mean is that of the mean conductivity. The Hall mobility is the size of the mean R over the mean resistivity, so in an anisotropic metal it mixes directions. It's left out where the anisotropy is extreme, or puts it above the mobility for every choice of axes. The ballistic conductance is per area of the named plane. x lies along a, y in the plane of a and b, and z at right angles to both.", "tests": "Our tests, as shares of a Hall tensor's largest component (or of 0.5e-10 m³/C, if that is more), for assumed scattering: in the main method, finer meshes and sheets moved about 4,000 metals' tensors at 0 K by a median 0.3%, about one in 100 by over 10%, and the worst by 56%. Our own sum over the triangles stands in for the orbits where the usual sheets failed, where ρλ differs over tenfold between directions, or where the tensors at 0 and 295 K lie very far apart. In PBEsol, VASP with BoltzTraP2 repeated 131 cells of up to 8 atoms within a median 2.5% for equal paths and 5% for equal times, though a tenth were over about 20% off, and the worst 73%. The finer settings moved the mean transverse magnetoresistance at 100 T nm by a median 0.3% of itself and up to 20%, where it's over 0.001%. HSE06's k-mesh is twice as coarse as the others', and neither it nor the phonons' meshes were tested.", "lab_check": "Our Hall coefficients missed their lab check, which was fixed beforehand for equal paths. In 15 nonmagnetic compounds at room temperature, two of them silicides and none an aluminide, the main method's differed from the measured ones by a median 59%, with one sign wrong, and 5 of 14 elements' signs were wrong too. For equal times the compounds' differed by 57%, with no sign wrong. With the phonons' own scattering they differed by 39%, with no sign wrong, in the 14 that gave a value. Most of the measurements are of films or were read off figures, and three doubtful ones were left out. Other studies of three of our worst misses, which we looked for only afterwards, differ from those used by up to tenfold and lie nearer to ours, so these figures may overstate our errors up to twofold.", "doubts": ["Some of these results are doubtful; see the notes after them."], "with_the_phonons'_scattering": "Its phonons weren't calculated, so its stability is unchecked too.", "Hall_coefficient_at_295_K_for_assumed_scattering_1e-10_m3_C": {"r²SCAN": {"equal_mean_free_paths": {"field along a": 8.33, "field along c": 3.9, "mean": 6.85}, "equal_relaxation_times": {"field along a": -5.98, "field along c": 0.63, "mean": -3.78}}, "PBEsol": {"equal_mean_free_paths": {"field along a": 10.8, "field along c": 3.71, "mean": 8.43}, "equal_relaxation_times": {"field along a": -5.13, "field along c": 0.793, "mean": -3.16}}, "LAK": {"equal_mean_free_paths": {"field along a": 9.8, "field along c": 3.63, "mean": 7.75}, "equal_relaxation_times": {"field along a": -4.4, "field along c": 0.707, "mean": -2.7}}, "HSE06": {"equal_mean_free_paths": {"field along a": 6.98, "field along c": 4.16, "mean": 6.04}, "equal_relaxation_times": {"field along a": -6.32, "field along c": 0.624, "mean": -4.0}}, "r²SCAN with spin–orbit coupling": {"equal_mean_free_paths": {"field along a": -1.4, "field along c": 1.94, "mean": -0.288}, "equal_relaxation_times": {"field along a": -24.3, "field along c": 0.31, "mean": -16.1}}}, "its_mean_for_equal_paths": {"sign": "The methods disagree on its sign.", "range_across_methods_1e-10_m3_C": 8.72, "as_percent_of_their_mean_size": 150.0, "equal_times_give_the_opposite_sign_in": ["r²SCAN", "PBEsol", "LAK", "HSE06"]}, "from_that_mean": {"r²SCAN with spin–orbit coupling": {"sign": "as of electrons", "Hall_density_1e22_per_cm3": 21.7, "Hall_density_per_atom": 6.64, "Hall_mobility_for_each_nm_of_path_cm2_V_s": 0.0798}}, "by_band_in_r²SCAN_for_equal_paths": {"about": "The bands near the Fermi level, upwards in energy, but for those with next to no part. Two that a screw axis sticks together on a face of the zone count as one.", "bands": [{"percent_of_the_conductivity": 0.0, "part_of_the_mean_Hall_coefficient_1e-10_m3_C": 0.005}, {"percent_of_the_conductivity": 26.3, "part_of_the_mean_Hall_coefficient_1e-10_m3_C": 7.02}, {"percent_of_the_conductivity": 73.7, "part_of_the_mean_Hall_coefficient_1e-10_m3_C": -0.173}]}, "magnetoresistance": {"about": "The rise of the resistivity in a field, in % and to no finer than 0.001, for equal paths. It depends only on the field times the path. A mean is over fields and currents along x, y and z. These values have no lab check.", "transverse_mean": {"r²SCAN": {"100 T nm": 2.6, "1000 T nm": 120.0}, "PBEsol": {"100 T nm": 2.7, "1000 T nm": 120.0}, "LAK": {"100 T nm": 2.8, "1000 T nm": 130.0}, "HSE06": {"100 T nm": 2.4, "1000 T nm": 110.0}, "r²SCAN with spin–orbit coupling": {"100 T nm": 3.1, "1000 T nm": 100.0}}, "longitudinal_mean": {"r²SCAN": {"100 T nm": 1.3, "1000 T nm": 22.0}, "PBEsol": {"100 T nm": 0.97, "1000 T nm": 16.0}, "LAK": {"100 T nm": 1.1, "1000 T nm": 18.0}, "HSE06": {"100 T nm": 1.4, "1000 T nm": 23.0}, "r²SCAN with spin–orbit coupling": {"100 T nm": 0.86, "1000 T nm": 16.0}}, "in_r²SCAN_at_100_T_nm": {"field along x": {"current along x": 0.074, "current along y": 0.12, "current along z": 5.7}, "field along y": {"current along x": 0.12, "current along y": 0.074, "current along z": 5.7}, "field along z": {"current along x": 1.9, "current along y": 1.9, "current along z": 3.7}}}, "Fermi_surface": {"r²SCAN": {"rho_lambda_1e-16_ohm_m2": {"along a": 21.0, "along c": 460.0, "mean": 30.8}, "mean_speed_1e5_m_s": 11.4, "ballistic_conductance_1e15_S_m2": {"(001)": 0.0384, "(100)": 0.328, "(110)": 0.285, "(101)": 0.305, "(111)": 0.275}}, "PBEsol": {"rho_lambda_1e-16_ohm_m2": {"along a": 21.2, "along c": 273.0, "mean": 30.6}, "mean_speed_1e5_m_s": 10.1, "ballistic_conductance_1e15_S_m2": {"(001)": 0.052, "(100)": 0.327, "(110)": 0.284, "(101)": 0.304, "(111)": 0.274}}, "LAK": {"rho_lambda_1e-16_ohm_m2": {"along a": 20.8, "along c": 314.0, "mean": 30.2}, "mean_speed_1e5_m_s": 11.3, "ballistic_conductance_1e15_S_m2": {"(001)": 0.0477, "(100)": 0.333, "(110)": 0.289, "(101)": 0.31, "(111)": 0.279}}, "HSE06": {"rho_lambda_1e-16_ohm_m2": {"along a": 21.4, "along c": 544.0, "mean": 31.5}, "mean_speed_1e5_m_s": 12.3, "ballistic_conductance_1e15_S_m2": {"(001)": 0.0348, "(100)": 0.321, "(110)": 0.279, "(101)": 0.298, "(111)": 0.269}}, "r²SCAN with spin–orbit coupling": {"rho_lambda_1e-16_ohm_m2": {"along a": 24.7, "along c": 451.0, "mean": 36.1}, "mean_speed_1e5_m_s": 8.48, "ballistic_conductance_1e15_S_m2": {"(001)": 0.0432, "(100)": 0.281, "(110)": 0.239, "(101)": 0.261, "(111)": 0.231}}}, "at_0_K": {"Hall_coefficient_1e-10_m3_C": {"r²SCAN": {"equal_mean_free_paths": {"field along a": 8.28, "field along c": 3.9, "mean": 6.82}, "equal_relaxation_times": {"field along a": -6.18, "field along c": 0.628, "mean": -3.91}}}, "largest_change_of_a_component_with_finer_meshes_and_sheets_in_r²SCAN": {"equal_mean_free_paths": {"1e-10_m3_C": 0.022, "percent_of_the_largest_component": 0.3}, "equal_relaxation_times": {"1e-10_m3_C": 0.056, "percent_of_the_largest_component": 0.9}}}, "copper_calculated_likewise": {"Hall_coefficient_at_295_K_1e-10_m3_C": {"with_the_phonons'_scattering": {"r²SCAN": -0.399, "PBEsol": -0.389, "RPBE": -0.477}, "equal_mean_free_paths": {"r²SCAN": -0.357, "PBEsol": -0.358, "LAK": -0.35, "HSE06": -0.375}, "equal_relaxation_times": {"r²SCAN": -0.452, "PBEsol": -0.453, "LAK": -0.444, "HSE06": -0.472}}, "transverse_magnetoresistance_at_100_T_nm_percent": {"r²SCAN": 0.027, "PBEsol": 0.027, "LAK": 0.027, "HSE06": 0.028}}, "structure_in_r²SCAN": {"conventional_cell": {"lengths_A": [4.992, 4.992, 12.2791], "angles_deg": [90.0, 90.0, 90.0]}, "primitive_vectors_A": [[4.992, 0.0, 0.0], [0.0, 4.992, 0.0], [0.0, 0.0, 12.2791]], "fractional_sites": [["Ba", 0.5, 0.0, 0.2507], ["Ba", 0.0, 0.5, 0.7493], ["Mg", 0.0, 0.0, 0.0], ["Mg", 0.5, 0.5, 0.0], ["Mg", 0.5, 0.0, 0.6344], ["Mg", 0.0, 0.5, 0.3656], ["Pb", 0.0, 0.0, 0.5], ["Pb", 0.5, 0.5, 0.5], ["Pb", 0.5, 0.0, 0.8659], ["Pb", 0.0, 0.5, 0.1341]]}, "notes_on_the_results": {"doubts": ["The mean Hall coefficient's sign depends on the scattering: r²SCAN's for equal paths is the opposite of that for equal times, and so may be wrong.", "In r²SCAN its ρλ differs 22-fold between directions, so a polycrystal's Hall coefficient can lie far from this mean.", "In r²SCAN and HSE06 it conducts so poorly in some direction that the Hall components with the current or the Hall voltage along it, and so their mean, may be numerically unsure."]}, "run_times": ["r²SCAN relaxation of the crystal, with a search for lower electronic states, in our DFT code (10 atoms): 67 s on 32 vCPUs (AMD EPYC).", "r²SCAN Fermi sheets at 295 K, with their orbits in a magnetic field, in our DFT code, in which at least one calculation stopped for want of memory: 24 s on 16 vCPUs (AMD EPYC).", "r²SCAN Fermi sheets at 295 K, with their orbits in a magnetic field, in our DFT code (10 atoms): 48 s on 16 vCPUs (Intel Xeon).", "r²SCAN Fermi sheets at 0 K, with their orbits in a magnetic field, in our DFT code, 2 runs (10 atoms): 23 to 26 s each on 16 vCPUs (AMD EPYC).", "PBEsol Fermi sheets at 295 K, with their orbits in a magnetic field, in our DFT code, in which at least one calculation stopped for want of memory: 26 s on 16 vCPUs (AMD EPYC).", "PBEsol Fermi sheets at 295 K, with their orbits in a magnetic field, in our DFT code (10 atoms): 37 s on 16 vCPUs (Intel Xeon).", "LAK Fermi sheets at 295 K, with their orbits in a magnetic field, in our DFT code, in which at least one calculation stopped for want of memory: 61 s on 16 vCPUs (AMD EPYC).", "LAK Fermi sheets at 295 K, with their orbits in a magnetic field, in our DFT code (10 atoms): 34 s on 16 vCPUs (AMD EPYC).", "HSE06 Fermi sheets at 295 K, with their orbits in a magnetic field, in our DFT code, in which at least one calculation stopped for want of memory: 124 s on 16 vCPUs (Intel Xeon).", "HSE06 Fermi sheets at 295 K, with their orbits in a magnetic field, in our DFT code (10 atoms): 28 s on 16 vCPUs (AMD EPYC).", "r²SCAN with spin–orbit coupling Fermi sheets at 295 K, with their orbits in a magnetic field, in our DFT code, in which at least one calculation stopped for want of memory: 163 s on 16 vCPUs (AMD EPYC).", "r²SCAN with spin–orbit coupling Fermi sheets at 295 K, with their orbits in a magnetic field, in our DFT code (10 atoms): 61 s on 16 vCPUs (Intel Xeon).", "r²SCAN Fermi sheets at 295 K, for the sum over their triangles, in our DFT code (10 atoms): 233 s on 16 vCPUs (Intel Xeon).", "PBEsol Fermi sheets at 295 K, for the sum over their triangles, in our DFT code (10 atoms): 305 s on 16 vCPUs (Intel Xeon).", "LAK Fermi sheets at 295 K, for the sum over their triangles, in our DFT code (10 atoms): 151 s on 16 vCPUs (AMD EPYC).", "HSE06 Fermi sheets at 295 K, for the sum over their triangles, in our DFT code (10 atoms): 445 s on 16 vCPUs (Intel Xeon).", "r²SCAN with spin–orbit coupling Fermi sheets at 295 K, for the sum over their triangles, in our DFT code, 2 runs (10 atoms): 830 to 952 s each on 16 vCPUs (AMD EPYC, Intel Xeon).", "r²SCAN Fermi sheets at 0 K, for the sum over their triangles, in our DFT code (10 atoms): 93 s on 16 vCPUs (Intel Xeon)."]}